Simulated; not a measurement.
{"formula": "Sr3Pd3Sb", "space_group": "Cmcm", "property": "relaxed structure and formation energy", "method": {"name": "r²SCAN", "program": "dft", "known_error": "On alloys and other crystals with few anions or none in our tests, it missed measured formation enthalpies by 0.05 eV per atom and volumes by 1.5% on average. Its competing phases and elements may have used any of our builds. Put on one zero, their energies agreed within 0.13 meV per atom in nine of ten, but about one magnetic run in fifty ended in another state."}, "notes": ["A learned potential took the relaxation's first steps, and DFT finished it. No distortion of lower symmetry was looked for, except any that an order of spins or orbitals brings, so the crystal may be unstable against one.", "The values with spin–orbit coupling rest on a further run, with no atom moved. All the others leave it out.", "The hull is built from a list of measured and predicted phases of these elements, in the same method. Most of those were relaxed by a learned potential and then loosely by DFT, which in a few left the potential's cell as it was.", "In our tests the cohesive energies of 22 transition metals missed by 0.4 eV per atom on average, and a compound carries its elements' errors in proportion.", "The states at the Fermi level are averaged over about 0.1 eV.", "A label such as Sr1 counts that element's sites, in the structure's order.", "The formation energy is relative to fcc Sr (ferromagnetic in r²SCAN, unlike the real metal; the moments lower that metal by about 8 meV per Sr atom), fcc Pd (ferromagnetic in r²SCAN, unlike the real metal; the moments lower that metal by about 10 meV per Pd atom) and rhombohedral Sb.", "Our list of phases has no other structure of this formula, so none was compared."], "values": {"formation_energy_eV_per_atom": -0.754, "energy_above_hull_meV_per_atom": 121, "cohesive_energy_eV_per_atom": 3.64, "band_gap_eV": 0.0, "states_at_fermi_level_per_eV_per_atom": 0.62, "unenhanced_sommerfeld_coefficient_mJ_per_K2_per_mol_of_atoms": 1.46, "density_g_per_cm3": 6.39, "volume_Å3_per_atom": 26.11, "magnetic_order": "none", "formation_energy_with_spin_orbit_eV_per_atom": -0.75, "band_gap_with_spin_orbit_eV": 0.0, "states_at_fermi_level_with_spin_orbit_per_eV_per_atom": 0.61, "dimensions_of_bonding": 3, "is_polar": false, "nearest_neighbours_Å": {"Pd–Pd": 2.74, "Pd–Sb": 2.76, "Sr–Pd": 3.16}, "neighbours": {"Sr1": "7 Pd (2 at 3.16, 1 at 3.30 and 4 at 3.35 Å), 2 Sb at 3.66 Å and 6 Sr (2 at 3.78 and 4 at 3.95 Å)", "Sr2": "6 Pd at 3.17 to 3.27 Å, 3 Sb (1 at 3.50 and 2 at 3.58 Å) and 5 Sr (1 at 3.78, 2 at 3.84 and 2 at 3.95 Å)", "Pd1": "2 Pd at 2.74 Å (117° apart) and 7 Sr (2 at 3.16, 4 at 3.27 and 1 at 3.30 Å)", "Pd2": "2 Pd at 2.74 and 3.13 Å, 2 Sb at 2.76 Å and 6 Sr at 3.17 to 3.35 Å", "Sb": "4 Pd at 2.76 Å and 8 Sr (2 at 3.50, 4 at 3.58 and 2 at 3.66 Å) [icosahedron]"}, "lowest_mixture_of_other_formulas": [{"formula": "SrPd2", "space_group": "Fd-3m", "share_of_atoms": 0.643, "formation_energy_eV_per_atom": -0.661, "structure_is_from": "the Materials Project"}, {"formula": "Sr3Sb2", "space_group": "Pnma", "share_of_atoms": 0.357, "formation_energy_eV_per_atom": -1.26, "structure_is_by_analogy": true}], "energy_above_that_mixture_meV_per_atom": 121}, "structure": {"cell": {"a": 4.545, "b": 10.998, "c": 14.627}, "sites": [["Sr", "4c", 0, 0.0063, 0.25], ["Sr", "8f", 0, 0.2883, 0.102], ["Pd", "4c", 0, 0.706, 0.25], ["Pd", "8f", 0, 0.4239, 0.5904], ["Sb", "4a", 0, 0, 0]], "relaxed_in": "r²SCAN", "before_relaxation": {"source": "a calculated one from the Alexandria database", "space_group": "Cmcm", "cell": {"a": 4.51, "b": 11.179, "c": 14.841}, "sites": [["Sr", "4c", 0, 0.0074, 0.25], ["Sr", "8f", 0, 0.289, 0.1029], ["Pd", "4c", 0, 0.7093, 0.25], ["Pd", "8f", 0, 0.423, 0.5912], ["Sb", "4a", 0, 0, 0]]}}, "notes_on_the_results": {"notes": ["No lower state came from starting with parallel or opposed spins."]}, "run_times": {"relaxation_and_ground_state": ["The learned potential PET-MAD, first guess at the structure, which DFT may not use (14 atoms): 10 s on 4 vCPUs (AMD EPYC).", "r²SCAN single point, 2 runs (14 atoms): 9 s (96 k-points, light settings) and 20 s (30 k-points, spin-polarised) on 4 vCPUs (AMD EPYC).", "r²SCAN single point, 9 runs: from 10 s to 33 s (both of those: 14 atoms, 96 k-points, spin-polarised, light settings) on 16 vCPUs, summing to 2.7 min.", "r²SCAN relaxation (14 atoms, 120 k-points, 5 steps): 19 s on 16 vCPUs (Intel Xeon).", "r²SCAN single point with band energies (14 atoms, 180 k-points, bands at 150 k-points): 18 s on 16 vCPUs (AMD EPYC).", "r²SCAN single point with density of states (14 atoms, 54 k-points, 432-point k-mesh for the density of states): 12 s on 16 vCPUs (AMD EPYC).", "r²SCAN+SOC single point with density of states (14 atoms, 54 k-points, 432-point k-mesh for the density of states): 36 s on 16 vCPUs (AMD EPYC).", "Together these used 69 vCPU-minutes."]}}